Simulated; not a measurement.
{"formula": "HfTi2Ni3PdAs4", "space_group": "Pm", "property": "band gap", "method": {"name": "HSE06, without phonons or spin–orbit coupling, but for the values that name the coupling", "program": "dft", "known_error": "In our tests HSE06 closed several narrow gaps, of up to 0.3 eV, and an optical one of 0.75 eV. A zero can also be false where the real crystal has a lower symmetry."}, "values": {"band_gap_eV": 0.0, "band_gap_with_spin_orbit_eV": 0.0}, "structure": {"cell": {"a": 6.291, "b": 3.716, "c": 7.29, "beta": 91.3}, "sites": [["Hf", "1a", 0, 0, 0], ["Ti", "1a", 0.4968, 0, 0.8665], ["Ti", "1b", 0.0711, 0.5, 0.3671], ["Ni", "1a", 0.3904, 0, 0.246], ["Ni", "1b", 0.1794, 0.5, 0.7449], ["Ni", "1b", 0.677, 0.5, 0.1258], ["Pd", "1a", 0.9098, 0, 0.6186], ["As", "1a", 0.3107, 0, 0.5581], ["As", "1a", 0.7671, 0, 0.3052], ["As", "1b", 0.3014, 0.5, 0.0623], ["As", "1b", 0.7648, 0.5, 0.8078]], "relaxed_in": "r²SCAN", "starting_structure": "a calculated one from the Open Quantum Materials Database"}, "ground_state": {"method": "r²SCAN", "program": "dft", "energy_above_hull_meV_per_atom": 37, "band_gap_eV": 0.0, "band_gap_with_spin_orbit_eV": 0.0, "magnetic_order": "none"}, "notes_on_the_results": {"notes": ["The valence and conduction bands overlap, by at least 0.46 eV.", "When HSE06 is made self-consistent with spin–orbit coupling, any gap is still under 0.05 eV."]}, "run_times": {"this_property": ["HSE06 single point with band energies (11 atoms, 105 k-points, bands at 16 k-points): 70 s on 16 vCPUs (Intel Xeon).", "HSE06+SOC single point with band energies (11 atoms, 105 k-points, bands at 3 k-points): 7.4 min on 32 vCPUs (Intel Xeon).", "Together these used 4.3 vCPU-hours."]}}